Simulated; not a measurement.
{"series": "Core levels of the products of the adsorption of ClF3 on the bare (100) faces of group IV", "what_changes": "the crystal", "about": "These values are gathered from the members' own records, and the series may have further members that aren't given here. A pair of members is compared in the methods that have both. The methods disagree on it if two put it in opposite orders, each by more than any stated margin, and it's otherwise too close to tell if one is within that margin. Signs are counted likewise. A percentage is null where the mean size is within the margin. Agreement between methods doesn't show that they're right.", "quantities": [{"quantity": "Cl 2p3/2 binding energy from the clean face's vacuum level, in eV", "methods_and_checks": ["Plane-wave PAW DFT in VASP 6.6.1, as the difference of total energies with and without a core hole, corrected on a surface for the hole's periodic images. Each functional takes the same structure, which r²SCAN+rVV10 in our DFT code relaxed, mostly from a learned potential's proposal. Each element's binding energies are tied to one measured line, so the functionals' agreement on their size shows little, and it's their changes between members that test them. The runs have a frozen core, and on our test molecules r²SCAN's 2p shifts of Al, Si, P and S were on average 6 to 7% larger than all-electron PySCF's, by up to 0.6 eV, and some metals' were off by as large a share or more. A small shift whose initial- and final-state parts nearly cancel can be off by a larger one. A member with unlike atoms of an element gives the sort that its note names. Unless the quantity names an element, that atom can be of another element from one member to the next, as the one that binds comes first. Outside metals each face has its own zero, its vacuum level, so a change of binding energy between faces includes that of their potentials, and spectra wouldn't show it as it stands. Members can differ in their site and coverage, and their own records have the known errors."], "members": [{"member": "bare Si(100), with buckled dimers (p(2×2))", "note": "2p3/2 of Cl, bonded to Si of the surface", "r²SCAN": 203.96, "HSE06": 203.89, "PBEsol": 203.9}, {"member": "bare Si₀.₅Ge₀.₅(100), with buckled dimers (p(2×2))", "note": "2p3/2 of Cl, bonded to Ge of the surface", "r²SCAN": 203.24, "HSE06": 203.19, "PBEsol": 203.21}, {"member": "bare Ge(100), with buckled dimers (p(2×2))", "note": "2p3/2 of Cl, bonded to Ge of the surface", "r²SCAN": 203.06, "HSE06": 203.0, "PBEsol": 203.04}], "agreement": {"margin": 0.1, "all methods": {"on_each_member's_sign": {"agree": 3, "disagree": 0}, "on_each_pair's_order": {"agree": 3, "disagree": 0}}, "HSE06 against r²SCAN": {"on_each_member's_sign": {"agree": 3, "disagree": 0}, "on_each_pair's_order": {"agree": 3, "disagree": 0}, "mean_difference": -0.06, "mean_absolute_difference_as_percent_of_the_mean_size": 0.0, "mean_absolute_difference_in_changes_between_members_as_percent_of_their_mean_size": 2.2}, "PBEsol against r²SCAN": {"on_each_member's_sign": {"agree": 3, "disagree": 0}, "on_each_pair's_order": {"agree": 3, "disagree": 0}, "mean_difference": -0.0367, "mean_absolute_difference_as_percent_of_the_mean_size": 0.0, "mean_absolute_difference_in_changes_between_members_as_percent_of_their_mean_size": 4.4}}}, {"quantity": "shift from free ClF3's Cl bonded to 3 F, in eV", "methods_and_checks": ["Plane-wave PAW DFT in VASP 6.6.1, as the difference of total energies with and without a core hole, corrected on a surface for the hole's periodic images. Each functional takes the same structure, which r²SCAN+rVV10 in our DFT code relaxed, mostly from a learned potential's proposal. Each element's binding energies are tied to one measured line, so the functionals' agreement on their size shows little, and it's their changes between members that test them. The runs have a frozen core, and on our test molecules r²SCAN's 2p shifts of Al, Si, P and S were on average 6 to 7% larger than all-electron PySCF's, by up to 0.6 eV, and some metals' were off by as large a share or more. A small shift whose initial- and final-state parts nearly cancel can be off by a larger one. A member with unlike atoms of an element gives the sort that its note names. Unless the quantity names an element, that atom can be of another element from one member to the next, as the one that binds comes first. Outside metals each face has its own zero, its vacuum level, so a change of binding energy between faces includes that of their potentials, and spectra wouldn't show it as it stands. Members can differ in their site and coverage, and their own records have the known errors."], "members": [{"member": "bare Si(100), with buckled dimers (p(2×2))", "note": "2p3/2 of Cl, bonded to Si of the surface; counted from free ClF3's Cl bonded to 3 F", "r²SCAN": -8.82, "HSE06": -9.23, "PBEsol": -8.68}, {"member": "bare Si₀.₅Ge₀.₅(100), with buckled dimers (p(2×2))", "note": "2p3/2 of Cl, bonded to Ge of the surface; counted from free ClF3's Cl bonded to 3 F", "r²SCAN": -9.55, "HSE06": -9.93, "PBEsol": -9.37}, {"member": "bare Ge(100), with buckled dimers (p(2×2))", "note": "2p3/2 of Cl, bonded to Ge of the surface; counted from free ClF3's Cl bonded to 3 F", "r²SCAN": -9.73, "HSE06": -10.12, "PBEsol": -9.53}], "agreement": {"margin": 0.1, "all methods": {"on_each_member's_sign": {"agree": 3, "disagree": 0}, "on_each_pair's_order": {"agree": 3, "disagree": 0}}, "HSE06 against r²SCAN": {"on_each_member's_sign": {"agree": 3, "disagree": 0}, "on_each_pair's_order": {"agree": 3, "disagree": 0}, "mean_difference": -0.393, "mean_absolute_difference_as_percent_of_the_mean_size": 4.2, "mean_absolute_difference_in_changes_between_members_as_percent_of_their_mean_size": 3.3}, "PBEsol against r²SCAN": {"on_each_member's_sign": {"agree": 3, "disagree": 0}, "on_each_pair's_order": {"agree": 3, "disagree": 0}, "mean_difference": 0.173, "mean_absolute_difference_as_percent_of_the_mean_size": 1.9, "mean_absolute_difference_in_changes_between_members_as_percent_of_their_mean_size": 6.6}}}, {"quantity": "F 1s binding energy from the clean face's vacuum level, in eV", "methods_and_checks": ["Plane-wave PAW DFT in VASP 6.6.1, as the difference of total energies with and without a core hole, corrected on a surface for the hole's periodic images. Each functional takes the same structure, which r²SCAN+rVV10 in our DFT code relaxed, mostly from a learned potential's proposal. Each element's binding energies are tied to one measured line, so the functionals' agreement on their size shows little, and it's their changes between members that test them. The runs have a frozen core, and on our test molecules r²SCAN's 2p shifts of Al, Si, P and S were on average 6 to 7% larger than all-electron PySCF's, by up to 0.6 eV, and some metals' were off by as large a share or more. A small shift whose initial- and final-state parts nearly cancel can be off by a larger one. A member with unlike atoms of an element gives the sort that its note names. Unless the quantity names an element, that atom can be of another element from one member to the next, as the one that binds comes first. Outside metals each face has its own zero, its vacuum level, so a change of binding energy between faces includes that of their potentials, and spectra wouldn't show it as it stands. Members can differ in their site and coverage, and their own records have the known errors."], "members": [{"member": "bare Si(100), with buckled dimers (p(2×2))", "note": "1s of F, bonded to Si of the surface", "r²SCAN": 690.52, "HSE06": 690.4, "PBEsol": 690.43}, {"member": "bare Si₀.₅Ge₀.₅(100), with buckled dimers (p(2×2))", "note": "1s of F, bonded to Si of the surface; the mean of 1 at 689.88 and 2 at 690.34 in r²SCAN", "r²SCAN": 690.19, "HSE06": 690.04, "PBEsol": 690.12}, {"member": "bare Ge(100), with buckled dimers (p(2×2))", "note": "1s of F, bonded to Ge of the surface", "r²SCAN": 688.79, "HSE06": 688.68, "PBEsol": 688.78}], "agreement": {"margin": 0.1, "all methods": {"on_each_member's_sign": {"agree": 3, "disagree": 0}, "on_each_pair's_order": {"agree": 3, "disagree": 0}}, "HSE06 against r²SCAN": {"on_each_member's_sign": {"agree": 3, "disagree": 0}, "on_each_pair's_order": {"agree": 3, "disagree": 0}, "mean_difference": -0.127, "mean_absolute_difference_as_percent_of_the_mean_size": 0.0, "mean_absolute_difference_in_changes_between_members_as_percent_of_their_mean_size": 2.3}, "PBEsol against r²SCAN": {"on_each_member's_sign": {"agree": 3, "disagree": 0}, "on_each_pair's_order": {"agree": 3, "disagree": 0}, "mean_difference": -0.0567, "mean_absolute_difference_as_percent_of_the_mean_size": 0.0, "mean_absolute_difference_in_changes_between_members_as_percent_of_their_mean_size": 4.6}}}, {"quantity": "shift from free ClF3's F bonded to Cl, in eV", "methods_and_checks": ["Plane-wave PAW DFT in VASP 6.6.1, as the difference of total energies with and without a core hole, corrected on a surface for the hole's periodic images. Each functional takes the same structure, which r²SCAN+rVV10 in our DFT code relaxed, mostly from a learned potential's proposal. Each element's binding energies are tied to one measured line, so the functionals' agreement on their size shows little, and it's their changes between members that test them. The runs have a frozen core, and on our test molecules r²SCAN's 2p shifts of Al, Si, P and S were on average 6 to 7% larger than all-electron PySCF's, by up to 0.6 eV, and some metals' were off by as large a share or more. A small shift whose initial- and final-state parts nearly cancel can be off by a larger one. A member with unlike atoms of an element gives the sort that its note names. Unless the quantity names an element, that atom can be of another element from one member to the next, as the one that binds comes first. Outside metals each face has its own zero, its vacuum level, so a change of binding energy between faces includes that of their potentials, and spectra wouldn't show it as it stands. Members can differ in their site and coverage, and their own records have the known errors."], "members": [{"member": "bare Si(100), with buckled dimers (p(2×2))", "note": "1s of F, bonded to Si of the surface; counted from free ClF3's F bonded to Cl (the mean of 3 such atoms, at 693.16 eV in r²SCAN, which lie from 692.35 to 694.77)", "r²SCAN": -2.64, "HSE06": -2.71, "PBEsol": -2.74}, {"member": "bare Si₀.₅Ge₀.₅(100), with buckled dimers (p(2×2))", "note": "1s of F, bonded to Si of the surface; the mean of 1 at -3.28 and 2 at -2.82 in r²SCAN; counted from free ClF3's F bonded to Cl (the mean of 3 such atoms, at 693.16 eV in r²SCAN, which lie from 692.35 to 694.77)", "r²SCAN": -2.97, "HSE06": -3.08, "PBEsol": -3.05}, {"member": "bare Ge(100), with buckled dimers (p(2×2))", "note": "1s of F, bonded to Ge of the surface; counted from free ClF3's F bonded to Cl (the mean of 3 such atoms, at 693.16 eV in r²SCAN, which lie from 692.35 to 694.77)", "r²SCAN": -4.37, "HSE06": -4.44, "PBEsol": -4.39}], "agreement": {"margin": 0.1, "all methods": {"on_each_member's_sign": {"agree": 3, "disagree": 0}, "on_each_pair's_order": {"agree": 3, "disagree": 0}}, "HSE06 against r²SCAN": {"on_each_member's_sign": {"agree": 3, "disagree": 0}, "on_each_pair's_order": {"agree": 3, "disagree": 0}, "mean_difference": -0.0833, "mean_absolute_difference_as_percent_of_the_mean_size": 2.5, "mean_absolute_difference_in_changes_between_members_as_percent_of_their_mean_size": 2.3}, "PBEsol against r²SCAN": {"on_each_member's_sign": {"agree": 3, "disagree": 0}, "on_each_pair's_order": {"agree": 3, "disagree": 0}, "mean_difference": -0.0667, "mean_absolute_difference_as_percent_of_the_mean_size": 2.0, "mean_absolute_difference_in_changes_between_members_as_percent_of_their_mean_size": 4.6}}}, {"quantity": "shift from the substrate's own line, of a surface atom that the species has changed, in eV", "methods_and_checks": ["Plane-wave PAW DFT in VASP 6.6.1, as the difference of total energies with and without a core hole, corrected on a surface for the hole's periodic images. Each functional takes the same structure, which r²SCAN+rVV10 in our DFT code relaxed, mostly from a learned potential's proposal. Each element's binding energies are tied to one measured line, so the functionals' agreement on their size shows little, and it's their changes between members that test them. The runs have a frozen core, and on our test molecules r²SCAN's 2p shifts of Al, Si, P and S were on average 6 to 7% larger than all-electron PySCF's, by up to 0.6 eV, and some metals' were off by as large a share or more. A small shift whose initial- and final-state parts nearly cancel can be off by a larger one. A member with unlike atoms of an element gives the sort that its note names. Unless the quantity names an element, that atom can be of another element from one member to the next, as the one that binds comes first. Outside metals each face has its own zero, its vacuum level, so a change of binding energy between faces includes that of their potentials, and spectra wouldn't show it as it stands. Members can differ in their site and coverage, and their own records have the known errors."], "members": [{"member": "bare Si(100), with buckled dimers (p(2×2))", "note": "2p3/2 of surface Si bonded to 3 Si, and to F of the species", "r²SCAN": 1.2, "HSE06": 1.21, "PBEsol": 1.07}, {"member": "bare Si₀.₅Ge₀.₅(100), with buckled dimers (p(2×2))", "note": "2p3/2 of surface Si bonded to Si and 2 Ge, and to F of the species", "r²SCAN": 1.07, "HSE06": 1.09, "PBEsol": 0.96}, {"member": "bare Ge(100), with buckled dimers (p(2×2))", "note": "3d5/2 of surface Ge bonded to 3 Ge, and to F of the species", "r²SCAN": 0.68, "HSE06": 0.71, "PBEsol": 0.61}], "agreement": {"margin": 0.1, "all methods": {"on_each_member's_sign": {"agree": 3, "disagree": 0}, "on_each_pair's_order": {"agree": 3, "disagree": 0}}, "HSE06 against r²SCAN": {"on_each_member's_sign": {"agree": 3, "disagree": 0}, "on_each_pair's_order": {"agree": 3, "disagree": 0}, "mean_difference": 0.02, "mean_absolute_difference_as_percent_of_the_mean_size": 2.0, "mean_absolute_difference_in_changes_between_members_as_percent_of_their_mean_size": 3.8}, "PBEsol against r²SCAN": {"on_each_member's_sign": {"agree": 3, "disagree": 0}, "on_each_pair's_order": {"agree": 3, "disagree": 0}, "mean_difference": -0.103, "mean_absolute_difference_as_percent_of_the_mean_size": 10.5, "mean_absolute_difference_in_changes_between_members_as_percent_of_their_mean_size": 11.5}}}]}